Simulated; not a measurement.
{"formula": "BaSrAs6", "space_group": "Cm", "property": "surface energy and work function", "of": {"face": "(1 1 0)", "terminations": ["As, with 2 As at 0.74 Å, As at 1.50 Å and Sr at 2.72 Å beneath it as cut", "Ba, with As at 0.43 Å beneath it as cut"]}, "method": {"name": "r²SCAN+rVV10 on a slab", "program": "dft", "known_error": "In our r²SCAN tests, work functions were 0.2 eV too low on average and up to 0.7 (37 faces of 16 crystals), and five elements' mean surface energies within 21% of measurement; compounds' are untested."}, "notes": ["The surface stress is rough: in our test on one face of a metal, it went from 0.8 to 1.9 N/m with the mesh and the thickness.", "The cut breaks 11.2 Ba–As (3.22 to 3.56 Å), 2.8 As–As (2.47 Å) and 2.8 Sr–As (3.33 Å) bonds per nm², for the two new faces together.", "The slab's two sides differ, so its energy and stress are their means, and any pair of numbers is in the order of the terminations.", "The slab is bare and stoichiometric. A learned potential (PET-OMat) chose its cut and starting positions, from which r²SCAN+rVV10 relaxed it, with its middle held. A reconstruction may have been missed, and no other thickness was tried."], "values": {"mean_surface_energy_J_per_m2": 0.75, "work_function_eV": [5.01, 2.73], "mean_tensile_surface_stress_averaged_over_directions_N_per_m": 0.8, "outer_atoms_move_out_from_slab_middle_A": [{"As": -0.18}, {"Ba": -0.15}]}, "structure": {"cell": {"a": 9.909, "b": 7.727, "c": 5.959, "beta": 112.95}, "sites": [["Ba", "2a", 0, 0, 0], ["Sr", "2a", 0.3268, 0, 0.6703], ["As", "2a", 0.664, 0, 0.1252], ["As", "2a", 0.6623, 0, 0.5406], ["As", "4b", 0.0244, 0.2366, 0.5279], ["As", "4b", 0.3027, 0.2302, 0.152]], "relaxed_in": "r²SCAN+rVV10", "starting_structure": "a calculated one from the Open Quantum Materials Database", "slab": {"atoms": 24, "thickness_A": 17.7, "surface_cell": {"a": 5.96, "b": 6.28, "gamma": 72.1}}}, "ground_state": {"method": "r²SCAN+rVV10", "program": "dft", "energy_above_hull_meV_per_atom": 8, "magnetic_order": "none"}, "notes_on_the_results": {"notes": ["The slab has a gap of 0.17 eV, at whose middle the Fermi level is taken.", "Another cut of this face gives 0.74 J/m², as the mean of its two sides.", "Another cut of this face gives 0.72 J/m², as the mean of its two sides."]}, "run_times": {"this_property": ["The learned potential PET-OMat, first guess at the structure, which DFT may not use (8 atoms): 11 s on 4 vCPUs (Intel Xeon).", "The learned potential PET-OMat, screening and relaxations of candidate slabs, 3 runs (at most 112 atoms): from 58 s (1 face) to 2.3 min (12 faces) on 16 vCPUs, summing to 4.5 min.", "r²SCAN+rVV10 relaxation in a fixed cell, 6 runs (cell with vacuum): from 77 s (24 atoms, 35 k-points, 8 steps) to 5.3 min (48 atoms, 24 k-points, 7 steps) on 16 vCPUs (Intel Xeon), summing to 21 min.", "r²SCAN+rVV10 single point, 11 runs: from 34 s (8 atoms, 972 k-points) to 6.0 min (48 atoms, 35 k-points, cell with vacuum) on 16 vCPUs (Intel Xeon), summing to 27 min.", "r²SCAN+rVV10 single point with band energies (24 atoms, 90 k-points, bands at 29 k-points, cell with vacuum): 2.7 min on 16 vCPUs (Intel Xeon).", "Together these used 15 vCPU-hours.", "These runs were for 6 cuts of its faces together."]}}